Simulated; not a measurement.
{"fragment": "W(CH3C(CH2)(CH3)N)", "formula": "WC4H8N", "face": "tetragonal WSi₂(112)", "about": "Part of a network of reactions for the thermal atomic layer deposition of WSi2 on itself. The slab was cut from the crystal at rev-vdW-DF2's lattice (a = 3.226, c = 7.858 Å), and is 8.4 Å thick, with its lowest 57% of atoms held and Si outermost. In rev-vdW-DF2 it had the lowest surface energy of 19 endings of 9 low-index faces that aren't polar, each in its smallest cell, at chemical potentials midway between those of the film's equilibria with its two neighbouring solids. In rev-vdW-DF2's tests of this slab with Cl, CO and an adatom, a finer k-mesh than the energies' moved an energy of adsorption by up to 0.005 eV (0.3%), a wider cell (where the site was the same) by 0.04 eV (2.4%), and more held layers by 0.09 eV (5.5%), where the percentages are of those energies' mean size. Its outer atoms shift off their symmetric places, in patterns that lie within 0.02 eV a cell of one another. The film is taken to be this form of the crystal, though it may grow in another, or be amorphous.", "method": "Plane-wave PAW DFT. rev-vdW-DF2 made the structures and vibrations, from starts that learned potentials proposed, and r²SCAN+rVV10, optB88-vdW and RPBE are single points on those structures. optB88-vdW is close kin to rev-vdW-DF2, so their agreement shows little, and RPBE has no dispersion, so it binds large fragments too weakly. A star marks what is adsorbed. Each fragment is alone in its cell on a clean face, where a film that grows is crowded and rough. Energies are electronic, with no zero-point energy unless they say so. The slab is W24Si60, with its lowest 48 atoms held, in a cell of 1.24 nm² by 27.5 Å, with a dipole correction. Its k-mesh is 2×2 shifted for structures and 3×3 for energies, which are extrapolated from a Gaussian smearing of 0.2 eV. Each energy had a search for lower electronic states. rev-vdW-DF2's also tested for a magnet, and the other methods have spin only where it found one. Free molecules and solids were relaxed in rev-vdW-DF2 too, in cells and meshes of their own, and each method has one cutoff for them and the slab. Atoms count as bonded within 1.22 times the sum of their covalent radii plus 0.1 Å, and hollows of different stacking aren't told apart. Wavenumbers are with the slab held still, so by the reduced mass the stretch of a bond to one of its atoms is too low, by up to about half where that atom is much the lighter.", "search": "The learned potential PET-MAD relaxed 112 starts, which were made by docking it at random sites. It then tried 96 changes to the lowest. Another learned potential relaxed 144 more starts. DFT relaxed 4 of the proposed structures.", "known_errors": ["Against 9 binding energies of H, O and small molecules on Ru, Rh and Ir, derived from measurements, the mean absolute error was 0.33 eV (29% of the mean size) in rev-vdW-DF2, 0.49 (43%) in r²SCAN+rVV10, 0.33 (29%) in optB88-vdW and 0.29 (25%) in RPBE. In rev-vdW-DF2, all of them were too strong. RPBE's error is mostly that of NH₃ and two alkanes, which it binds too weakly or not at all. In rev-vdW-DF2, 7 differences between them of over 0.2 eV (0.61 on average) were 25% off, and 100% had the right sign. So rev-vdW-DF2 missed our pass mark (0.2 eV and 25%, with differences under 50% off and 85% right in sign). Trends between faces are barely tested. No measured case had a halogen, a precursor or a large ligand, or was on Mo or a compound.", "In all 26 whole reactions that were checked against tabulated enthalpies (of metal halides, carbonyls and RuO₄), all four methods put the way from the gaseous precursor to the film too far uphill, by a mean 1.6 to 1.9 eV a molecule (47% to 57% of the mean size). Their spread doesn't show this error, and how it's shared among the steps is unknown.", "A random 75 early fragments were searched again, about three times as hard and from another seed. In rev-vdW-DF2 that found a state over 0.1 eV lower (3% of a mean formation energy) in 6 of them, by at most 0.8 eV. The larger ones among them had had about 50 to 65 starts on PET-MAD, where later ones have 112."], "first_starts_that_became_something_else_on_PET-MAD": {"W(cyclo[C(CH3)2CH2N])*": 10}, "formation_energy_eV": {"reaction": "W(solid) + 4 CH4(g) + NH3(g) → W(CH3C(CH2)(CH3)N)* + 5.5 H2(g)", "rev-vdW-DF2": 2.73, "r²SCAN+rVV10": 3.15, "optB88-vdW": 2.63, "RPBE": 4.04, "range": "1.41 eV, 45% of their mean size (0.52 eV without RPBE)", "signs": "agree"}, "in_rev-vdW-DF2": {"bonded": "W to 5 Si and 2 W; C to 1 Si", "bonds_to_the_slab_Å": {"W1–Si(s)": [2.48, 2.52, 2.64, 2.65, 2.77], "W1–W(s)": [3.12, 3.28], "C2–Si(s)": [1.93]}, "own_bonds_Å": {"C2–C5": 1.57, "C5–C6": 1.54, "C5–C10": 1.54, "W1–N14": 1.79, "C5–N14": 1.44}, "bader_charge_e": -0.42, "bader_charges_e": {"W1": 0.82, "C2": -0.64, "C5": 0.4, "C6": 0.02, "C10": 0.03, "N14": -1.07}, "work_function_eV": {"clean": 4.63, "with_it": 4.34}, "d_band_centre_of_the_bonded_atoms_when_clean_eV": -0.31, "largest_move_of_a_slab_atom_Å": 0.38, "poses_and_their_eV_above_it_on_the_structures_mesh": [["W to 5 Si and 2 W; C to 1 Si", 0.0], ["W to 5 Si and 2 W; C to 1 Si", 0.05]], "structure_Å": "W1 0.00 0.00 0.79; C2 1.08 3.47 2.08; H3 0.90 4.44 2.57; H4 2.16 3.26 2.21; C5 0.26 2.39 2.85; C6 -1.20 2.86 3.04; H7 -1.77 2.11 3.60; H8 -1.68 3.03 2.07; H9 -1.21 3.81 3.61; C10 0.92 2.17 4.23; H11 1.94 1.78 4.10; H12 0.96 3.12 4.79; H13 0.34 1.44 4.82; N14 0.24 1.12 2.16; Si(s) -0.03 -0.21 -1.84; W(s) -0.79 2.22 -1.25; W(s) 2.42 -0.97 -1.20; Si(s) 1.59 1.42 -0.48; Si(s) -1.65 -1.83 -0.47; Si(s) -2.32 0.60 0.01; Si(s) 0.74 -2.45 0.11; Si(s) 0.94 3.75 0.17"}, "run_times": ["a search for a fragment's poses with the learned potential PET-MAD (98 atoms): 947 s on 16 vCPUs (Intel Xeon).", "relaxations with a learned potential, and not DFT (98 atoms): 33 s on one shared H100.", "rev-vdW-DF2 relaxation of a slab, 5 runs (84 to 98 atoms): 26 to 335 s each on 16 vCPUs (AMD EPYC, Intel Xeon).", "rev-vdW-DF2 single point on a slab, with a search for lower electronic states, 3 runs (84 to 98 atoms): 15 to 298 s each on 16 vCPUs (AMD EPYC).", "r²SCAN+rVV10 single point on a slab, with a search for lower electronic states, 2 runs (84 to 98 atoms): 90 to 140 s each on 16 vCPUs (AMD EPYC).", "optB88-vdW single point on a slab, with a search for lower electronic states, 2 runs (84 to 98 atoms): 30 to 48 s each on 16 vCPUs (AMD EPYC).", "RPBE single point on a slab, with a search for lower electronic states, 2 runs (84 to 98 atoms): 39 to 45 s each on 16 vCPUs (AMD EPYC, Intel Xeon).", "rev-vdW-DF2 force constants of an adsorbate by finite differences in the DFT code, 3 runs (98 atoms): 344 to 373 s each on 16 vCPUs (AMD EPYC)."]}